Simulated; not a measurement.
{"material": "amorphous Ta₆₁Nb₁₇Bi₁₁Ge₁₁ oxide", "family": "optical oxide films and glasses", "design": {"base": "Ta", "second": "Nb", "second_percent": 17, "third": "Ge", "third_percent": 11, "fourth": "Bi", "fourth_percent": 11}, "nominal_atomic_percent": {"Bi": 3.3, "Ge": 3.3, "Nb": 5.1, "O": 70.01, "Ta": 18.29}, "method": "One cell of this glass, which learned potentials quenched from the melt and DFT then relaxed. One cell's values scatter about the glass's. Springs kept the hot anions from pairing. So fast a quench leaves more disorder than a real glass has, and the composition may really crystallise or unmix. VASP then calculated the cells in r²SCAN+rVV10 at one k-point, without spin. A cell counts as relaxed if no force is over 0.15 eV/Å. A learned potential proposes how the ions follow a strain or a field, and directions in which it slides are pinned. That can leave one cell's modulus a fifth too high. The moduli are Voigt's averages, an upper bound. Neighbours are counted within 1.32 times the cation's usual distance to its three nearest anions, and their means are over the cations. The mean bond length averages each kind of bond's median. The formation energy is from the elements' crystals and molecules, whose runs had their own cutoff and k-meshes, with no correction. The electrons' responses are plain r²SCAN's. The spectrum is of independent electrons on a finer mesh, with the empty bands raised by HSE06's shift. Tauc's line is fitted where α is 30,000 to 200,000 per cm, and no gap is given where it ends well below the cells' lowest transitions. The index is at 633 nm, from ε∞ in a finite field, with that spectrum's dispersion.", "check_against_measurements": {"summary": "Against measurements on dense films and bulk glasses of oxides and oxynitrides, this method's mean error, and its root-mean-square error in a change, were: density 1% low and 5% (45 cases); Young's modulus 18% low and 21% (29 cases); index 1% high and 3% (34 cases); dielectric constant κ 3% low and 37% (76 cases); Tauc gap 13% low and 23% (31 cases, and 1 with no value). Over amorphous materials of all sorts, they were 1% high and 2% for 50 bond lengths, and 1% high and 13% for 53 coordination numbers. No formation energy or thermal conductivity was compared.", "properties": {"density": {"bar": "met", "least_change_taken_as_resolved": "12%"}, "Young's modulus": {"bar": "missed, with an error in a change of 21% (23% among films), against a bar of 11% and 64% for predicting no change", "least_change_taken_as_resolved": "26%"}, "refractive index": {"bar": "missed, with an error in a change of 4.1% among films, against a bar of 3.5% and 19% for predicting no change", "least_change_taken_as_resolved": "7%"}, "dielectric constant κ": {"bar": "missed, with an error in a change of 37% (45% among films), against a bar of 15% and 90% for predicting no change", "least_change_taken_as_resolved": "57%"}, "Tauc gap": {"bar": "missed, with an error in a change of 23%, against a bar of 9% and 39% for predicting no change", "least_change_taken_as_resolved": "26%"}, "mean bond length": {"bar": "missed, with an error in a change of 2.7% among films, against a bar of 2% and 22% for predicting no change", "least_change_taken_as_resolved": "4%"}, "mean coordination number": {"bar": "missed, with an error in a change of 13% (15% among films), against a bar of 10% and 69% for predicting no change", "least_change_taken_as_resolved": "17%"}}}, "atoms_in_the_cell": {"Bi": 4, "Ge": 3, "Nb": 5, "O": 72, "Ta": 19}, "density_g_per_cm3": 6.838, "youngs_modulus_gpa": 77.314, "mean_coordination": 5.387, "mean_bond_length_angstrom": 1.998, "formation_energy_ev_per_atom": -2.744, "bulk_modulus_gpa": 54.894, "shear_modulus_gpa": 30.552, "failures": [], "structure_from_the_learned_potential": {"cubic_cell_side_angstrom": 11.489, "positions_angstrom": {"Bi": [[0.789, 2.015, 3.963], [3.311, 4.739, 9.071], [6.235, 10.201, 9.361], [0.127, 7.458, 2.082]], "Ge": [[10.364, 4.717, 4.267], [2.286, 10.522, 2.273], [0.368, 0.776, 7.119]], "Nb": [[7.201, 4.078, 10.359], [9.508, 8.007, 5.33], [11.403, 4.048, 7.7], [5.784, 10.354, 1.396], [10.914, 8.106, 10.27]], "O": [[5.976, 8.741, 2.537], [3.53, 4.4, 6.9], [10.387, 6.457, 4.118], [1.895, 9.34, 7.205], [8.374, 1.718, 6.691], [7.215, 3.905, 0.722], [7.526, 10.84, 2.221], [9.094, 8.654, 3.589], [2.662, 1.435, 10.812], [8.21, 11.354, 4.875], [2.087, 7.646, 5.143], [3.753, 9.689, 1.807], [10.953, 6.852, 0.123], [1.601, 0.548, 8.316], [8.03, 5.738, 10.12], [0.639, 11.287, 5.684], [11.19, 8.72, 5.527], [3.572, 2.416, 4.798], [10.279, 0.212, 7.747], [0.431, 4.056, 3.93], [5.106, 0.613, 1.644], [4.032, 0.658, 7.022], [8.369, 8.469, 1.17], [9.311, 4.257, 2.929], [3.241, 10.233, 9.448], [10.299, 2.728, 8.506], [3.625, 2.562, 8.521], [4.01, 6.309, 1.439], [5.18, 0.467, 9.597], [1.29, 10.867, 0.846], [1.854, 8.189, 0.933], [4.647, 6.531, 5.836], [1.261, 9.648, 3.365], [7.777, 4.558, 7.822], [1.025, 8.283, 9.432], [7.33, 4.112, 4.655], [8.064, 2.486, 9.781], [5.659, 9.318, 5.208], [11.233, 1.152, 10.327], [10.414, 9.628, 11.227], [9.428, 7.926, 9.131], [9.07, 0.483, 11.204], [0.509, 2.106, 1.595], [9.766, 4.067, 5.833], [7.036, 10.547, 11.385], [8.175, 11.315, 8.825], [1.258, 4.042, 8.919], [2.773, 6.701, 7.794], [6.461, 11.025, 6.989], [5.136, 9.109, 11.449], [5.501, 4.218, 9.829], [3.096, 5.24, 4.199], [1.288, 5.669, 1.946], [6.97, 7.244, 7.756], [9.99, 11.098, 2.108], [4.626, 8.721, 7.602], [8.771, 9.388, 6.526], [0.951, 5.209, 6.37], [7.229, 5.976, 2.453], [0.543, 2.402, 6.47], [7.302, 7.42, 4.846], [3.103, 3.195, 2.116], [2.757, 0.619, 2.821], [5.573, 3.253, 2.875], [10.218, 1.581, 4.068], [7.878, 2.054, 2.656], [3.217, 10.354, 5.081], [3.458, 7.484, 10.251], [5.34, 0.617, 4.297], [10.365, 5.439, 8.463], [5.969, 2.865, 6.556], [9.224, 6.63, 6.533]], "Ta": [[4.887, 10.952, 5.658], [0.996, 1.099, 0.186], [9.449, 1.219, 9.458], [8.338, 11.216, 6.798], [1.454, 9.539, 5.37], [4.186, 2.617, 6.581], [2.578, 6.052, 5.961], [7.916, 3.478, 6.312], [4.359, 1.841, 3.008], [7.453, 3.994, 2.675], [2.942, 8.56, 8.564], [3.336, 0.706, 9.157], [8.621, 6.353, 8.346], [3.642, 7.976, 0.54], [5.927, 7.726, 6.227], [2.923, 5.029, 2.411], [8.845, 0.626, 3.298], [8.893, 10.379, 0.727], [7.55, 7.782, 2.784]]}}, "structure_relaxed_by_dft": {"cubic_cell_side_angstrom": 11.404, "positions_angstrom": {"Bi": [[0.833, 1.882, 4.027], [3.297, 4.795, 9.058], [6.008, 10.171, 9.357], [0.067, 7.455, 2.122]], "Ge": [[10.396, 4.599, 4.214], [2.293, 10.42, 2.344], [0.349, 0.774, 7.161]], "Nb": [[7.157, 4.1, 10.209], [9.357, 7.877, 5.19], [11.318, 4.027, 7.664], [5.657, 10.336, 1.454], [10.867, 8.08, 10.16]], "O": [[5.774, 8.253, 1.871], [3.565, 4.433, 6.88], [10.405, 6.349, 4.025], [1.776, 9.255, 7.225], [8.312, 1.668, 6.669], [7.265, 3.861, 0.655], [7.413, 10.443, 2.329], [9.102, 8.466, 3.406], [2.626, 1.51, 10.786], [8.092, 11.218, 4.872], [2.095, 7.62, 5.121], [3.833, 9.584, 2.198], [10.862, 6.846, 0.081], [1.561, 0.54, 8.373], [7.891, 5.83, 10.006], [0.541, 11.204, 5.703], [11.04, 8.592, 5.482], [3.414, 2.508, 4.776], [10.173, 0.158, 7.754], [0.579, 3.963, 3.909], [5.116, 0.693, 1.725], [3.979, 0.709, 7.035], [8.422, 8.28, 1.02], [9.344, 4.074, 2.892], [3.402, 10.245, 9.194], [10.26, 2.668, 8.467], [3.577, 2.641, 8.46], [3.96, 6.12, 1.368], [5.186, 0.661, 9.623], [1.413, 10.72, 0.829], [2.041, 8.112, 1.048], [4.667, 6.501, 5.732], [1.152, 9.597, 3.37], [7.693, 4.518, 7.821], [1.177, 8.237, 9.486], [7.384, 4.025, 4.594], [7.976, 2.468, 9.678], [5.6, 9.317, 4.871], [11.107, 1.102, 10.315], [10.375, 9.611, 11.085], [9.438, 7.908, 8.947], [8.918, 0.466, 11.189], [0.471, 1.997, 1.675], [9.788, 3.988, 5.813], [6.965, 10.316, 11.367], [8.066, 11.172, 8.814], [1.237, 4.092, 8.911], [2.87, 6.718, 7.733], [6.384, 10.872, 6.966], [4.691, 9.626, 11.328], [5.431, 4.207, 9.792], [3.102, 5.248, 4.139], [1.17, 5.643, 1.916], [6.882, 7.301, 7.622], [9.897, 10.922, 2.127], [4.546, 8.855, 7.243], [8.672, 9.257, 6.428], [0.981, 5.195, 6.346], [7.355, 5.866, 2.385], [0.605, 2.381, 6.476], [7.223, 7.455, 4.64], [3.062, 3.142, 2.069], [2.733, 0.637, 2.848], [5.563, 3.289, 2.879], [10.102, 1.543, 4.108], [7.79, 1.906, 2.562], [3.09, 10.333, 5.091], [3.693, 7.581, 10.221], [5.202, 0.716, 4.424], [10.237, 5.424, 8.347], [5.948, 2.877, 6.488], [9.007, 6.46, 6.343]], "Ta": [[4.796, 10.805, 5.677], [0.984, 1.049, 0.238], [9.334, 1.174, 9.438], [8.27, 11.073, 6.798], [1.358, 9.446, 5.388], [4.16, 2.624, 6.527], [2.608, 5.998, 5.884], [7.901, 3.441, 6.281], [4.301, 1.908, 3.048], [7.474, 3.855, 2.601], [2.919, 8.515, 8.544], [3.344, 0.821, 9.129], [8.508, 6.364, 8.227], [3.813, 7.969, 0.686], [5.842, 7.798, 6.084], [2.81, 4.977, 2.363], [8.793, 0.547, 3.321], [8.81, 10.215, 0.718], [7.454, 7.676, 2.595]]}}, "run_times": ["melt and quench on the learned potential PET-MAD-S 1.6 (with VASP's single points, to correct its pressure), 6 runs (97 to 103 atoms): 7,673 to 9,309 s each on 4 vCPUs (AMD EPYC).", "r²SCAN+rVV10 relaxation in VASP, 6 runs (97 to 103 atoms): 792 to 4,787 s each on 16 vCPUs (AMD EPYC, Intel Xeon).", "r²SCAN response to a field in VASP, 4 runs (97 to 103 atoms): 1,415 to 4,043 s each on 16 vCPUs (AMD EPYC, Intel Xeon).", "r²SCAN response to a field in VASP (again, by damped steps, as the Born charges had missed their sum rule), 2 runs (97 atoms): 2,419 to 2,564 s each on 16 vCPUs (Intel Xeon).", "r²SCAN+rVV10 force constants in VASP, 4 runs (97 to 103 atoms): 881 to 1,728 s each on 16 vCPUs (AMD EPYC, Intel Xeon).", "r²SCAN+rVV10 elastic constants in VASP, 6 runs (97 to 103 atoms): 1,582 to 2,483 s each on 16 vCPUs (AMD EPYC, Intel Xeon).", "HSE06 levels in VASP, 4 runs (97 to 103 atoms): 272 to 502 s each on 16 vCPUs (AMD EPYC, Intel Xeon).", "r²SCAN optical spectrum in VASP, 4 runs (97 to 103 atoms): 494 to 1,239 s each on 16 vCPUs (AMD EPYC, Intel Xeon)."]}